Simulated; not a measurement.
{"formula": "SeS2", "space_group": "P1", "property": "spin–orbit splittings at the band edges", "method": {"name": "r²SCAN with spin–orbit coupling", "program": "dft", "known_error": "In our tests on 11 semiconductors with no atom heavier than tellurium, r²SCAN's split-off energies were typically 5% under the measured ones (in Carrier and Wei, arXiv:cond-mat/0403409), while its gaps are usually too narrow, and its spin splittings have had only one test against measurement (Sakano et al., arXiv:1205.3005)."}, "notes": ["The bands, and so the gap, were made self-consistent with spin–orbit coupling, with no atom moved.", "Coordinates of k are in the reciprocal axes of the conventional cell.", "The remaining notes are on the crystal's structure and ground state.", "The gap in r²SCAN+rVV10 is typically 20 to 30% too narrow, by our tests."], "structure": {"cell": {"a": 4.532, "b": 6.285, "c": 6.257, "alpha": 78.89, "beta": 88.56, "gamma": 69.65}, "sites": [["Se", "1a", 0, 0, 0], ["Se", "1a", 0.0176, 0.0066, 0.3744], ["S", "1a", 0.1636, 0.3077, 0.3815], ["S", "1a", 0.5703, 0.2996, 0.8747], ["S", "1a", 0.7155, 0.5695, 0.7451], ["S", "1a", 0.752, 0.5701, 0.4123]], "relaxed_in": "r²SCAN+rVV10", "starting_structure": "a calculated one from the Alexandria database"}, "values": {"r²SCAN_gap_without_the_coupling_eV": 1.77, "r²SCAN_gap_with_the_coupling_eV": 1.74, "valence_top_at": "near k = (0.44, 0.35, 0.03)", "conduction_bottom_at": "zone-boundary point k = (0, 0.5, 0.5)", "valence_spin_splitting_meV": 41, "valence_spin_splitting_coefficient_α_eV_Å": 0.21, "conduction_spin_splitting_meV": 0, "conduction_spin_splitting_coefficient_α_eV_Å": 0.11}, "ground_state": {"method": "r²SCAN+rVV10", "program": "dft", "energy_above_hull_meV_per_atom": 45, "magnetic_order": "none"}, "notes_on_the_results": {"notes": ["Without the coupling, neither edge is a threefold level that lies clear of the other bands, so no split-off energy is given.", "Spins at the valence edge: the band's two branches lie 41 meV apart. The edge lies 0.165 Å⁻¹ from the zone-boundary point k = (0.5, 0.5, 0), where time reversal makes them meet, and 19 meV higher than the band there. Near that point they part by 2αk, with a linear coefficient α of 0.21 eV Å roughly along [2 −3 2], 0.09 roughly along [0 1 1], and next to nothing at right angles to both. The spins turn the opposite way to k as k goes round the point, in Dresselhaus's pattern. Their component along any one axis makes up at most 85% of their squared length, with each direction of k weighted by its splitting squared. By the same measure, Rashba's pattern makes up 11%.", "Spins at the conduction edge: the band's two branches lie within 1 meV of each other. Near the zone-boundary point k = (0, 0.5, 0.5) they part by 2αk, with a linear coefficient α of 0.11 eV Å roughly along [1 1 3], 0.05 roughly along [3 −1 0], and next to nothing at right angles to both. The spins mix Rashba's pattern with a radial one. Their component along any one axis makes up at most 82% of their squared length, with each direction of k weighted by its splitting squared. By the same measure, Rashba's pattern makes up 47%."]}, "run_times": {"this_property": ["r²SCAN single point, 2 runs (6 atoms): 8 s (60 k-points) and 18 s (240 k-points) on 4 vCPUs (AMD EPYC).", "r²SCAN single point with band energies (6 atoms, 60 k-points, bands at 214 k-points): 9 s on 16 vCPUs (AMD EPYC).", "r²SCAN single point with band energies, 2 runs (6 atoms, 60 k-points): 6 s (bands at 15 k-points) and 12 s (bands at 75 k-points) on 4 vCPUs (AMD EPYC).", "r²SCAN+SOC single point with band energies (6 atoms, 60 k-points, with a search for the band edges over many further k-points): 16 s on 16 vCPUs (AMD EPYC).", "Together these used 9.6 vCPU-minutes."]}}